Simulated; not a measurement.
{"formula": "CaSb2S4", "space_group": "C2", "property": "spontaneous polarisation and its reversal", "method": {"name": "r²SCAN+rVV10, by the Berry phase along a path from a relaxed non-polar structure, at 0 K", "program": "The DFT code, with our own scripts for that structure, the path, the branch and the barrier", "known_error": "In our tests on 22 ferroelectric phases, the polarisation at 0 K was typically 28% from the one measured at finite temperature and usually too high, by half or more in all five with barriers under 5 meV per atom. At worst it was 6.6 times the measured one in SrBi₂Ta₂O₉ and 3.5 times in Sn₂P₂S₆, or 1.9 and 2.3 times other published values, which we took up only after seeing those misses. No measurement tests the barrier or the field."}, "notes": ["The polarisation is the change from the reference, a non-polar structure halfway to the reversed crystal, on the one branch that the Berry phase follows over 6 points of a path from there to the crystal, which are interpolated and not relaxed. It is the charge that this route carries, and one that moves other atoms, or turns whole molecules, can give another size or the opposite sign.", "The reference was relaxed with its symmetry held, and is given with its own axes, origin and order of sites.", "The shifts of the crystal's sites run from the reference to the crystal, and are measured from the mean of the S atoms.", "The reference is the top of the path. Another route could be easier.", "The ideal field comes from the path's steepest slope of the energy against the polarisation, with the whole crystal turning over at once. Real crystals switch at far lower fields, by moving the walls between domains, if they don't break down first.", "The search went on to far references, which take a large shear, or a shift of over 1.2 Å for some atom or 0.56 Å as a root mean square.", "Of six far references that were found, DFT was given only the two that a learned potential, PET-OMat, chose after relaxing each itself. No value here is the potential's.", "References were sought only in the crystal's primitive cell. An antipolar order that needs a larger cell wasn't tried, and could lie far lower, even below the crystal.", "The values leave out spin–orbit coupling.", "The remaining notes are on the crystal's structure and ground state.", "The gap in r²SCAN+rVV10 is typically 20 to 30% too narrow, by our tests."], "values": {"spontaneous_polarisation_μC_per_cm2": 14.3, "switching_barrier_upper_bound_meV_per_atom": 13.4, "polar_well_depth_upper_bound_meV_per_atom": 13.4, "ideal_switching_field_upper_bound_MV_per_cm": 9.3, "its_components_along_the_axes_μC_per_cm2": {"b": 14.3}, "quanta_between_branches_μC_per_cm2": {"b": 42.4}, "shifts_along_the_polarisation_Å": {"Ca1": 0.96, "Ca2": 0.05, "Sb1": 0.0, "Sb2": 0.09, "S1": 0.04, "S2": 0.06, "S3": -0.07, "S4": -0.04}, "reference_band_gap_eV": 1.67, "reference_energy_above_the_crystal_meV_per_atom": 13.4, "reference_structure": {"space_group": "I-4", "cell": {"a": 8.767, "c": 9.157}, "sites": [["Ca", "2a", 0, 0, 0], ["Ca", "2c", 0, 0.5, 0.25], ["Sb", "8g", 0.0068, 0.2294, 0.6515], ["S", "8g", 0.0413, 0.1882, 0.2761], ["S", "8g", 0.0519, 0.3087, 0.9064]]}}, "structure": {"cell": {"a": 12.26, "b": 9.383, "c": 8.591, "beta": 134.21}, "sites": [["Ca", "2a", 0, 0, 0], ["Ca", "2b", 0, 0.1527, 0.5], ["Sb", "4c", 0.0034, 0.4958, 0.7312], ["Sb", "4c", 0.2135, 0.8089, 0.6983], ["S", "4c", 0.0356, 0.8762, 0.7305], ["S", "4c", 0.0602, 0.2479, 0.8652], ["S", "4c", 0.1932, 0.4167, 0.6494], ["S", "4c", 0.193, 0.5497, 0.2411]], "relaxed_in": "r²SCAN+rVV10", "starting_structure": "a calculated one from the Alexandria database"}, "ground_state": {"method": "r²SCAN+rVV10", "program": "dft", "energy_above_hull_meV_per_atom": 69, "magnetic_order": "none"}, "notes_on_the_results": {"notes": ["The path has a gap at every point that was calculated.", "Another reference, in space group I-42d, lies 22.8 meV per atom above the crystal. Its unrelaxed path's barrier is 22.8 meV per atom. It gives the same polarisation.", "Another reference, in space group I-4m2, lies 46.1 meV per atom above the crystal. Its unrelaxed path's barrier is 46.1 meV per atom. It gives the same polarisation.", "A far one, in space group P-4m2, lies 181 meV per atom above the crystal. It gives no polarisation, since it has no gap, or one under 0.15 eV, in r²SCAN+rVV10 (whose gaps are usually too narrow).", "The remaining notes are on the crystal's structure and ground state.", "The crystal's relaxation began in space group P1 with 14 atoms in the primitive cell, and ended within 0.03 Å of the higher symmetry of space group C2."]}, "run_times": {"this_property": ["r²SCAN+rVV10 relaxation, 10 runs (14 atoms): from 9 s (3×3×3 k-mesh, 9 steps) to 64 s (250 k-points, 5 steps) on 16 vCPUs, summing to 3.9 min.", "r²SCAN+rVV10 relaxation (14 atoms, 3×3×3 k-mesh, 5 steps): 26 s on 4 vCPUs (Intel Xeon).", "r²SCAN+rVV10 single point, 2 runs (14 atoms): 23 s (108 k-points) and 23 s (5×5×5 k-mesh) on 4 vCPUs (Intel Xeon).", "r²SCAN+rVV10 single point (14 atoms, 270 k-points): 18 s on 16 vCPUs (AMD EPYC).", "r²SCAN+rVV10 single point with band energies, 7 runs (14 atoms, 3×3×3 k-mesh): from 7 s (bands at 31 k-points) to 16 s (bands at 80 k-points) on 16 vCPUs, summing to 72 s.", "r²SCAN+rVV10 single point with band energies (14 atoms, 3×3×3 k-mesh, bands at 15 k-points): 19 s on 4 vCPUs (Intel Xeon).", "r²SCAN+rVV10 single point with Berry-phase polarisation, 3 runs (14 atoms, 5×5×5 k-mesh): 22 to 27 s each on 4 vCPUs (Intel Xeon), summing to 71 s.", "r²SCAN+rVV10 single point with Berry-phase polarisation, 14 runs (14 atoms, 5×5×5 k-mesh): 9 to 12 s each on 16 vCPUs, summing to 2.5 min.", "The learned potential PET-OMat, screening of polarisation-switching paths (14 atoms, 6 paths): 25 s on 4 vCPUs (Intel Xeon).", "Together these used 2.3 vCPU-hours."]}}